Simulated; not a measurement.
{"formula": "Na2GaVF8", "space_group": "Cmmm", "property": "refractive index and optical absorption", "method": {"name": "r²SCAN+U by independent particles, moved to HSE06's gap, without excitons, local fields, phonons or spin–orbit coupling", "program": "dft", "known_error": "We have no test on magnets, and in our tests on 54 other crystals with direct gaps over 1.2 eV, it missed the refractive index measured below the gap by 3% on average."}, "notes": ["The onsets share the error of HSE06's gap. In our tests on 44 magnetic insulators of 3d metals, HSE06 missed the measured gap, mostly an edge of absorption, by 0.7 eV on average, and was usually too wide.", "The remaining notes are on the crystal's structure and ground state.", "In our tests on five chlorides and bromides, the gap in r²SCAN with a U was up to 1.5 eV too narrow. We have tested no fluoride, whose gap may be several eV too narrow.", "r²SCAN+U can choose the wrong magnetic order, or give one to a crystal that really has none."], "caution": "Some of these results are doubtful; see the notes after them.", "values": {"refractive_index_at_long_wavelengths": 1.43, "electronic_permittivity": 2.04, "refractive_index_at_589_nm": 1.44, "refractive_index_at_589_nm_by_polarisation": {"along a": 1.47, "along b": 1.4, "along c": 1.45}, "birefringence_at_long_wavelengths": 0.062, "birefringence_at_589_nm": 0.066, "abbe_number": 78, "onset_of_direct_absorption_at_1_per_μm_eV": 6.93, "onset_above_band_gap_eV": 3.3, "onset_of_direct_absorption_at_10_per_μm_eV": 7.2, "direct_absorption_at_589_nm_per_μm": 0, "efficiency_of_an_ideal_solar_cell_0.5_μm_thick_by_direct_absorption_percent": 0.0}, "structure": {"cell": {"a": 6.855, "b": 7.12, "c": 6.197}, "sites": [["Na", "4k", 0, 0, 0.2463], ["Ga", "2b", 0.5, 0, 0], ["V", "2c", 0.5, 0, 0.5], ["F", "4g", 0.2342, 0, 0], ["F", "4h", 0.2268, 0, 0.5], ["F", "8n", 0, 0.3253, 0.2452]], "relaxed_in": "r²SCAN+U (U = 1 eV on V)", "starting_structure": "a calculated one from the Alexandria database"}, "ground_state": {"method": "r²SCAN+U", "program": "dft", "energy_above_hull_meV_per_atom": 25, "magnetic_order": "ferromagnetic", "kind_of_order_is_decided_in_this_method": false}, "notes_on_the_results": {"notes": ["Every transition is moved up by 1.87 eV, which makes the least direct gap 3.69 eV, as in HSE06. The band gap in HSE06 is 3.64 eV, and without phonons nothing is absorbed between the two.", "The transition across r²SCAN+U's least direct gap, at Γ, is forbidden or nearly so: its Kane energy 2|p|²/m is under 0.01 eV. No transition at that point up to 3.0 eV higher has a mean Kane energy of 1 eV.", "Direct absorption that is under 1 per μm, but can still matter in a thick piece, begins at the least direct gap of 3.69 eV.", "Some polarisation reaches 1 per μm at 6.75 eV, and at 7.03 eV all of them do, a spread of 0.27 eV. By axis, it is first reached at 7.03 eV along a, 7.01 eV along b and 6.75 eV along c. In between, the strongest absorption falls back to 1.5 per μm, at 6.88 eV.", "Up to 11 eV, the mean ε₂, smoothed by 0.1 eV, has peaks of 0.80 at 7.3 eV, 0.64 at 8.6 eV, 0.53 at 9.1 eV and 2.1 at 10.8 eV.", "The shift exceeds the gap that it corrects, so the strength of the absorption near the edge is uncertain. Where that absorption is strong, the index is uncertain too, even at long wavelengths. In a magnet one shift for all transitions is crude, and those within an ion's own shell, which colour many such crystals, are missing.", "The remaining notes are on the crystal's structure and ground state.", "The magnetic order is undecided, since the lowest states are too close to rank with confidence."]}, "run_times": {"this_property": ["HSE06 single point with band energies (12 atoms, 54 k-points, bands at 6 k-points, spin-polarised): 33 s on 16 vCPUs (Intel Xeon).", "r²SCAN+U single point with independent-particle optics (12 atoms, 256 k-points, 91 bands, k·p interpolation between the k-points, spin-polarised): 52 s on 4 vCPUs (Intel Xeon).", "r²SCAN+U single point with independent-particle optics (12 atoms, 256 k-points, 1 k-point for the optics, 23 empty bands, spin-polarised): 36 s on 4 vCPUs (Intel Xeon).", "Together these used 15 vCPU-minutes."]}}